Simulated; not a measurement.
{"formula": "Li2AgCl3", "space_group": "Fdd2", "property": "refractive index and optical absorption", "method": {"name": "r²SCAN by independent particles, moved to HSE06's gap, without excitons, local fields, phonons or spin–orbit coupling", "program": "dft", "known_error": "In our tests on 54 crystals with direct gaps over 1.2 eV, it missed the refractive index measured below the gap by 3% on average, while Abbe numbers were about a quarter too high, and absorption near the edge was often only half the measured."}, "notes": ["The onsets rest on HSE06's gap, which is too narrow in such halides, and leave out excitons, which lower a real edge and so take back part of that error. In our tests on five, that gap lay from 1.5 eV under the measured edge of absorption to 0.3 above it.", "The remaining notes are on the crystal's structure and ground state.", "r²SCAN puts Cu's and Ag's filled d levels too high, so such a compound's gap is typically 1 to 2 eV too narrow, and can close."], "structure": {"cell": {"a": 8.006, "b": 24.004, "c": 11.123}, "sites": [["Li", "8a", 0, 0, -0.001], ["Li", "8a", 0, 0, 0.5], ["Li", "16b", 0.0005, 0.1648, 0.4983], ["Ag", "16b", 0.0063, 0.3295, 0.4966], ["Cl", "16b", 0.0016, 0.2412, 0.3637], ["Cl", "16b", 0.0159, 0.0789, 0.8746], ["Cl", "16b", 0.0183, 0.4179, 0.8815]], "relaxed_in": "r²SCAN", "starting_structure": "a calculated one from the Alexandria database"}, "values": {"refractive_index_at_long_wavelengths": 1.68, "electronic_permittivity": 2.81, "refractive_index_at_589_nm": 1.7, "refractive_index_at_589_nm_by_polarisation": {"along a": 1.7, "along b": 1.7, "along c": 1.69}, "birefringence_at_long_wavelengths": 0.006, "birefringence_at_589_nm": 0.007, "abbe_number": 42, "onset_of_direct_absorption_at_1_per_μm_eV": 4.8, "onset_above_band_gap_eV": 0.13, "onset_of_direct_absorption_at_10_per_μm_eV": 6.73, "direct_absorption_at_589_nm_per_μm": 0, "efficiency_of_an_ideal_solar_cell_0.5_μm_thick_by_direct_absorption_percent": 0.0}, "ground_state": {"method": "r²SCAN", "program": "dft", "energy_above_hull_meV_per_atom": 19, "magnetic_order": "none"}, "notes_on_the_results": {"notes": ["Every transition is moved up by 1.03 eV, which makes the least direct gap 4.66 eV, as in HSE06. That is also its band gap.", "The transition across r²SCAN's least direct gap, at Γ, is weak: its Kane energy 2|p|²/m is 0.32 eV, as a mean over polarisations (0.00 along a, 0.00 along b and 0.96 along c). The first transition at that point whose mean Kane energy is 1 eV or more lies 2.62 eV higher.", "Some polarisation reaches 1 per μm at 4.74 eV, and at 4.84 eV all of them do, a spread of 0.10 eV. By axis, it is first reached at 4.74 eV along a, 4.84 eV along b and 4.74 eV along c.", "Up to 12 eV, the mean ε₂, smoothed by 0.1 eV, has peaks of 3.8 at 9.4 eV and 4.3 at 11.1 eV."]}, "run_times": {"this_property": ["HSE06 single point with band energies (24 atoms, 15 k-points, bands at 4 k-points): 74 s on 16 vCPUs (Intel Xeon).", "r²SCAN single point with independent-particle optics (24 atoms, 32 k-points, 192 bands, k·p interpolation between the k-points): 3.7 min on 4 vCPUs (Intel Xeon).", "r²SCAN single point with independent-particle optics (24 atoms, 32 k-points, 1 k-point for the optics, 52 empty bands): 77 s on 4 vCPUs (Intel Xeon).", "Together these used 40 vCPU-minutes."]}}